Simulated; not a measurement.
{"formula": "Cs2Sc2ZrTe6", "space_group": "C2/m", "property": "band gap", "method": {"name": "HSE06, without phonons or spin–orbit coupling, but for the values that name the coupling", "program": "dft", "known_error": "In our tests on 150 semiconductors to which it gave 1 to 4 eV, HSE06 missed the measured gap by 0.3 eV on average, and was up to about 1 eV too narrow in ionic ones."}, "notes": ["The change that spin–orbit coupling makes to the gap is from HSE06 made self-consistent with it.", "In our tests on 16 gaps under 4 eV, HSE06 with the coupling was 0.2 eV narrower than measured on average, and it can be 1 eV narrower in an ionic crystal.", "Coordinates of k are in the reciprocal axes of the conventional cell."], "structure": {"cell": {"a": 7.243, "b": 12.564, "c": 9.372, "beta": 105.09}, "sites": [["Cs", "4g", 0, 0.1664, 0], ["Sc", "4h", 0, 0.332, 0.5], ["Zr", "2c", 0, 0, 0.5], ["Te", "4i", 0.2735, 0, 0.3172], ["Te", "8j", 0.2297, 0.1641, 0.6839]], "relaxed_in": "r²SCAN+rVV10", "starting_structure": "a calculated one from the Alexandria database"}, "values": {"band_gap_eV": 1.02, "gap_type": "indirect", "valence_top_at": "Γ", "conduction_bottom_at": "zone-boundary point k = (0, 1, 0)", "least_direct_gap_eV": 1.53, "least_direct_gap_at": "Γ", "band_gap_with_spin_orbit_eV": 0.69, "least_direct_gap_with_spin_orbit_eV": 1.19}, "ground_state": {"method": "r²SCAN+rVV10", "program": "dft", "energy_above_hull_meV_per_atom": 0, "band_gap_eV": 0.65, "band_gap_with_spin_orbit_eV": 0.36, "magnetic_order": "none"}, "run_times": {"this_property": ["HSE06 single point with band energies (11 atoms, 45 k-points, bands at 6 k-points): 47 s on 32 vCPUs (Intel Xeon).", "HSE06 single point (11 atoms, 12 k-points): 7 s on 16 vCPUs (AMD EPYC).", "HSE06+SOC single point (11 atoms, 12 k-points): 65 s on 16 vCPUs (AMD EPYC).", "Together these used 44 vCPU-minutes."]}}